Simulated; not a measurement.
{"step": "SiCl3I* → SiCl3* + I*", "face": "C54-TiSi₂(111)", "about": "Part of a network of reactions for the thermal atomic layer deposition of TiSi2 on itself. The slab was cut from the crystal at rev-vdW-DF2's lattice (a = 4.805, b = 8.267, c = 8.541 Å), and is 6.9 Å thick, with its lowest 42% of atoms held and Si outermost. In rev-vdW-DF2 it had the lowest surface energy of 26 endings of 9 low-index faces that aren't polar, each in its smallest cell, at chemical potentials midway between those of the film's equilibria with its two neighbouring solids. In rev-vdW-DF2's tests of this slab with Cl, CO and an adatom, a finer k-mesh than the energies' moved an energy of adsorption by up to 0.01 eV (1.1%), a wider cell (where the site was the same) by 0.006 eV (0.5%), and more held layers by 0.04 eV (3.5%), where the percentages are of those energies' mean size. The film is taken to be this form of the crystal, though it may grow in another, or be amorphous.", "method": "Plane-wave PAW DFT in our DFT code. rev-vdW-DF2 made the structures and vibrations, from starts that learned potentials proposed, and r²SCAN+rVV10, optB88-vdW and RPBE are single points on those structures. optB88-vdW is close kin to rev-vdW-DF2, so their agreement shows little, and RPBE has no dispersion, so it binds large fragments too weakly. A star marks what is adsorbed. Each fragment is alone in its cell on a clean face, where a film that grows is crowded and rough. Energies are electronic, with no zero-point energy unless they say so. The slab is Ti24Si48, with its lowest 30 atoms held, in a cell of 1.36 nm² by 25 Å, with a dipole correction. Its k-mesh is 2×2 shifted for structures and 3×3 for energies, which are extrapolated from a Gaussian smearing of 0.2 eV. Each energy had a search for lower electronic states. rev-vdW-DF2's also tested for a magnet, and the other methods have spin only where it found one. Wavenumbers are with the slab held still, so by the reduced mass the stretch of a bond to one of its atoms is too low, by up to about half where that atom is much the lighter. Reactants and products are each at their lowest found, and apart, from runs that aren't among those timed here. For a metal complex that any cycle doses, a whole silane, H2, O2, O3 and N2O, that is only among the forms in which it lands from the gas. Free molecules and solids were relaxed in rev-vdW-DF2 too, in cells and meshes of their own, and each method has one cutoff for them and the slab. Atoms count as bonded within 1.22 times the sum of their covalent radii plus 0.1 Å, and hollows of different stacking aren't told apart.", "search": "The learned potential PET-MAD began 18 scans and 40 guesses with the bonds half made, and refined the lowest, which it also tried at 24 other places. Another learned potential climbed from 32 copies of the lowest tops. DFT tried 3 of the lowest paths, and a lower one may exist. Moves between sites and conformers are taken to be faster than the step. One calculator jumped between all these structures, which is the likely cause of any warning on its trajectory's energy.", "known_errors": ["Against 15 barriers of small molecules on Ru, Rh, Ir and NiAl, derived from measurements (three are those of functionals that match molecular beams, one of them RPBE), the mean absolute error was 0.41 eV (46% of the mean size) in rev-vdW-DF2, 0.50 (55%) in r²SCAN+rVV10, 0.35 (39%) in optB88-vdW and 0.16 (18%) in RPBE. On average rev-vdW-DF2 put the 7 from the gas 0.56 eV (77%) too low, the 5 splittings on the surface 0.29 eV (31%) too low and the 3 recombinations 0.28 eV (22%) too high. In rev-vdW-DF2, 29 differences between them of over 0.2 eV (0.87 on average) were 58% off, and 86% had the right sign. So rev-vdW-DF2 missed our pass mark (0.2 eV and 25%, with differences under 50% off and 85% right in sign). RPBE met it. Trends between faces are barely tested. No measured case had a halogen, a precursor or a large ligand, or was on Mo or a silicide.", "A random 162 steps were searched again on PET-MAD alone, about three times as hard and from another seed. In rev-vdW-DF2 its top was over 0.1 eV lower (about 14% of a typical barrier) in 24, and that much higher in 11. Only 10 of the lower ones were converged saddles that lead to the products, and those were at most 0.5 eV lower.", "As a test of the program alone, VASP made r²SCAN+rVV10 single points on the same structures for 1099 steps of smaller fragments without spin. Its barriers differed from our DFT code's by a mean 0.004 eV (0.6% of their mean size), and by at most 0.03."], "outcome": "The top is a saddle that was converged on DFT's forces, with a negative curvature along its mode. DFT relaxations from its two sides gave the structures before and after it. Those could stop at 0.05 eV/Å, so either may be a shelf and no true minimum.", "top_above_the_reactants_eV": {"rev-vdW-DF2": 0.22, "r²SCAN+rVV10": 0.35, "optB88-vdW": 0.28, "RPBE": 0.45, "range": "0.23 eV, 71% of their mean size (0.13 eV without RPBE)"}, "top_above_the_free_molecule_eV": {"rev-vdW-DF2": -0.25, "r²SCAN+rVV10": -0.12, "optB88-vdW": -0.3, "RPBE": 0.7, "range": "1.00 eV, 292% of their mean size (0.18 eV without RPBE)", "signs": "differ, but only by RPBE's"}, "reaction_energy_eV": {"rev-vdW-DF2": -1.13, "r²SCAN+rVV10": -1.01, "optB88-vdW": -1.03, "RPBE": -0.66, "range": "0.47 eV, 49% of their mean size (0.12 eV without RPBE)", "signs": "agree"}, "rates": {"about": "By transition-state theory, at kT/h over the highest in free energy of the top and the two sides, with no tunnelling, diffusion or count of equivalent paths. Where two fragments meet, a constant is per site, and is to be multiplied by both coverages. The adsorbate's atoms vibrate harmonically on a rigid slab, with imaginary modes and those under 50 cm⁻¹ raised to that, which understates the entropy of what is loosely bound.", "°C": [200, 300, 400], "forward": {"rev-vdW-DF2_zero_point_change_to_the_top_eV": -0.02, "rev-vdW-DF2_prefactor_over_the_top_at_300_°C_per_s": "3.4e+12", "log10_rate_constant_per_s": {"rev-vdW-DF2": [10.5, 10.8, 11.1], "r²SCAN+rVV10": [9.1, 9.7, 10.1], "optB88-vdW": [9.8, 10.3, 10.6], "RPBE": [8.0, 8.8, 9.4], "range": [2.5, 2.0, 1.7], "range_without_RPBE": [1.4, 1.1, 1.0]}}, "backward": {"rev-vdW-DF2_zero_point_change_to_the_top_eV": 0.0, "rev-vdW-DF2_prefactor_over_the_top_at_300_°C_per_s": "2.4e+12", "log10_rate_constant_per_s": {"rev-vdW-DF2": [-1.9, 0.6, 2.3], "r²SCAN+rVV10": [-2.1, 0.4, 2.2], "optB88-vdW": [-1.6, 0.8, 2.6], "RPBE": [0.5, 2.6, 4.1], "range": [2.6, 2.2, 1.9], "range_without_RPBE": [0.5, 0.4, 0.4]}}, "from_the_gas": {"about": "Of an ideal gas that is trapped at every collision, and then either leaves or takes this step, on 15 sites a nm².", "collisions_per_site_and_s_at_10_Pa": [5000.0, 4500.0, 4200.0], "log10_chance_per_collision": {"rev-vdW-DF2": [-2.0, -2.3, -2.4], "r²SCAN+rVV10": [-3.3, -3.4, -3.4], "optB88-vdW": [-1.4, -1.8, -2.0], "RPBE": [-12.1, -10.6, -9.5], "range": [10.7, 8.8, 7.5], "range_without_RPBE": [1.9, 1.6, 1.4]}}}, "in_rev-vdW-DF2": {"apart": {"SiCl3I*": "no bond to the slab", "SiCl3*": "Si to 1 Si and 1 Ti", "I*": "I to 1 Si and 1 Ti"}, "along_the_path": {"before": {"eV_against_the_top_on_the_structures_mesh": -0.2, "parting_Si2–I5_Å": 2.5, "bonded": "I to 1 Ti"}, "top": {"eV_against_the_top_on_the_structures_mesh": 0.0, "parting_Si2–I5_Å": 2.69, "bonded": "I to 1 Si and 1 Ti"}, "after": {"eV_against_the_top_on_the_structures_mesh": -0.91, "parting_Si2–I5_Å": 3.97, "bonded": "Si to 1 Si; I to 1 Si and 1 Ti"}}, "at_the_top": {"bonds_to_the_slab_Å": {"I5–Ti(s)": [2.89], "I5–Si(s)": [3.08]}, "own_bonds_Å": {"Cl1–Si2": 2.08, "Si2–Cl3": 2.08, "Si2–Cl4": 2.08, "Si2–I5": 2.69}, "bader_charge_e": -0.28, "bader_charges_e": {"Cl1": -0.72, "Si2": 2.15, "Cl3": -0.72, "Cl4": -0.72, "I5": -0.27}, "work_function_eV": {"clean": 4.68, "with_it": 5.0}, "d_band_centre_of_the_bonded_atoms_when_clean_eV": 1.13, "largest_move_of_a_slab_atom_Å": 0.13, "wavenumbers_cm-1": "70i 14 23 38 46 64 91 94 118 138 182 243 428 502 532", "structure_Å": "Cl1 0.00 0.00 2.94; Si2 0.84 -1.90 3.01; Cl3 2.90 -1.86 2.81; Cl4 0.56 -2.47 4.98; I5 -0.54 -3.98 2.01; Ti(s) -0.48 -3.85 -0.88; Si(s) -2.15 -5.64 -0.03"}}, "notes": ["SiCl3I* is taken as it lands from the gas, with no full bond from its Si to the slab. A form with one may be much lower, and may be the one in which it lands on another face.", "In RPBE the reactant lies above the free molecule at this structure, so that method's rates here mean little."], "run_times": ["a search for a fragment's poses with the learned potential PET-MAD (77 atoms): 489 s on 16 vCPUs (AMD EPYC).", "a search for a step's saddles with the learned potential PET-MAD (77 atoms): 1,594 s on 16 vCPUs (AMD EPYC).", "rev-vdW-DF2 search for a saddle and its ends in our DFT code, with the learned potential PET-MAD choosing the steps, 2 runs (77 atoms): 298 to 500 s each on 16 vCPUs (AMD EPYC).", "rev-vdW-DF2 relaxation of a slab in our DFT code (72 atoms): 25 s on 16 vCPUs (AMD EPYC).", "rev-vdW-DF2 single point on a slab in our DFT code, with a search for lower electronic states, 3 runs (72 to 77 atoms): 14 to 304 s each on 16 vCPUs (AMD EPYC).", "r²SCAN+rVV10 single point on a slab in our DFT code, with a search for lower electronic states, 2 runs (72 to 77 atoms): 85 to 170 s each on 16 vCPUs (AMD EPYC).", "optB88-vdW single point on a slab in our DFT code, with a search for lower electronic states, 2 runs (72 to 77 atoms): 27 to 48 s each on 16 vCPUs (AMD EPYC).", "RPBE single point on a slab in our DFT code, with a search for lower electronic states, 2 runs (72 to 77 atoms): 19 to 40 s each on 16 vCPUs (AMD EPYC).", "searches for saddles and their ends with a learned potential, and not DFT (77 atoms): 16 s on one shared H100.", "rev-vdW-DF2 force constants of an adsorbate by finite differences in our DFT code (77 atoms): 525 s on 16 vCPUs (AMD EPYC)."]}